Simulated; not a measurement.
{"formula": "Cs3Hg2Br5Cl2", "space_group": "I4/mmm", "property": "Bader charges", "method": {"name": "r²SCAN+rVV10, with Bader's analysis of the density", "program": "our DFT code", "known_error": "In our tests on over 100 crystals, our DFT code's and VASP's mean charges of an element differed by 0.01 e in the median, and by about 0.3 e at most, in perchlorates, where our DFT code's match a calculation with all the electrons."}, "notes": ["A Bader charge is not an oxidation state: in a salt it's usually smaller, and in an alloy it also counts how the atoms share the space.", "Our own script averages the atoms' charges, and gives any maximum of the density on a bond between two like atoms of a non-metal or metalloid to those atoms.", "The values leave out spin–orbit coupling."], "caution": "The crystal's structure or ground state is in some doubt; see the notes after the results.", "values": {"mean_charges_e": {"Cs": 0.87, "Hg": 0.8, "Br": -0.56, "Cl": -0.69}, "mean_basin_volumes_Å3": {"Cs": 39.5, "Hg": 20.2, "Br": 35.3, "Cl": 38.2}}, "structure": {"cell": {"a": 5.552, "c": 27.816}, "sites": [["Cs", "2a", 0, 0, 0], ["Cs", "4e", 0, 0, 0.1823], ["Hg", "4e", 0, 0, 0.3982], ["Br", "2b", 0, 0, 0.5], ["Br", "8g", 0, 0.5, 0.0954], ["Cl", "4e", 0, 0, 0.3045]], "relaxed_in": "r²SCAN+rVV10", "starting_structure": "a calculated one from the Alexandria database"}, "ground_state": {"method": "r²SCAN+rVV10", "program": "our DFT code", "energy_above_hull_meV_per_atom": 28, "magnetic_order": "none"}, "notes_on_the_results": {"notes": ["The basins leave out 4% of the cell, where the density is under 0.001 electrons per bohr³.", "The remaining notes are on the crystal's structure and ground state.", "In r²SCAN+rVV10, a gap as narrow as this crystal's is often half the real one, or less."]}, "run_times": {"this_property": ["Our DFT code, r²SCAN+rVV10 single point with Bader charges (12 atoms, 100 k-points): 44 s on 4 vCPUs (Intel Xeon)."]}}